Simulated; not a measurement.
{"formula": "BaPb3S4", "space_group": "Cmmm", "property": "relaxed structure and formation energy", "method": {"name": "r²SCAN+rVV10", "program": "dft"}, "notes": ["A learned potential took the relaxation's first steps, and DFT finished it. No distortion of lower symmetry was looked for, except any that an order of spins or orbitals brings, so the crystal may be unstable against one.", "The values with spin–orbit coupling rest on a further run, with no atom moved. All the others leave it out. In our tests on four compounds of Pb, formation energies lay 0.12 eV per atom below measured enthalpies on average without the coupling, and 0.03 below with it.", "The hull is built from a list of measured and predicted phases of these elements, in the same method. Most of those were relaxed by a learned potential and then loosely by DFT, which in a few left the potential's cell as it was.", "Without spin–orbit coupling, which lowers free atoms of Tl, Pb, Bi and Po, the cohesive energy is too high.", "A label such as Pb1 counts that element's sites, in the structure's order.", "The formation energy is relative to bcc Ba, fcc Pb and orthorhombic S₈.", "Our list of phases has no other structure of this formula, so none was compared.", "Without spin–orbit coupling, the gap in r²SCAN+rVV10 of a compound of Pb, Bi or Po can be far wider than the real one, as it is in PbTe and Bi₂Te₃.", "With spin–orbit coupling a gap in r²SCAN+rVV10 is usually too narrow, so it needn't be nearer the real one than the gap without."], "values": {"formation_energy_eV_per_atom": -1.1, "energy_above_hull_meV_per_atom": 15, "cohesive_energy_eV_per_atom": 4.08, "band_gap_eV": 1.11, "gap_is_direct": true, "least_direct_gap_eV": 1.11, "density_g_per_cm3": 6.63, "volume_Å3_per_atom": 27.79, "magnetic_order": "none", "formation_energy_with_spin_orbit_eV_per_atom": -1.006, "band_gap_with_spin_orbit_eV": 0.44, "least_direct_gap_with_spin_orbit_eV": 0.44, "dimensions_of_bonding": 3, "is_polar": false, "nearest_neighbours_Å": {"Pb–S": 2.97, "Ba–S": 3.08}, "neighbours": {"Ba": "6 S at 3.08 Å [BaS₆ octahedron]", "Pb1": "6 S (2 at 2.97 and 4 at 2.98 Å) [PbS₆ octahedron]", "Pb2": "6 S at 3.03 Å [PbS₆ octahedron]", "S1": "4 Pb (2 at 2.98 and 2 at 3.03 Å) and 2 Ba at 3.08 Å", "S2": "5 Pb (1 at 2.97 and 4 at 3.03 Å) and 1 Ba at 3.08 Å"}, "lowest_mixture_of_other_formulas": [{"formula": "PbS", "space_group": "Fm-3m", "share_of_atoms": 0.667, "formation_energy_eV_per_atom": -0.671, "structure_is_from": "the Materials Project"}, {"formula": "Ba3PbS4", "space_group": "Cmcm", "share_of_atoms": 0.333, "formation_energy_eV_per_atom": -2.004, "structure_is_by_analogy": true}], "energy_above_that_mixture_meV_per_atom": 15}, "structure": {"cell": {"a": 8.57, "b": 12.107, "c": 4.285}, "sites": [["Ba", "2a", 0, 0, 0], ["Pb", "2b", 0.5, 0, 0], ["Pb", "4f", 0.25, 0.25, 0.5], ["S", "4h", 0.259, 0, 0.5], ["S", "4i", 0, 0.2545, 0]], "relaxed_in": "r²SCAN+rVV10", "before_relaxation": {"source": "a calculated one from the Alexandria database", "space_group": "Cmmm", "cell": {"a": 8.654, "b": 12.226, "c": 4.33}, "sites": [["Ba", "2a", 0, 0, 0], ["Pb", "2b", 0.5, 0, 0], ["Pb", "4f", 0.25, 0.25, 0.5], ["S", "4h", 0.2589, 0, 0.5], ["S", "4i", 0, 0.2545, 0]]}}, "notes_on_the_results": {"notes": ["Through its 6 S, Ba shares edges with 2 Ba and 10 Pb, and corners with 6 Pb. Through its 6 S, Pb1 shares edges with 2 Ba and 10 Pb, and corners with 6 Ba. Through its 6 S, Pb2 shares edges with 4 Ba and 8 Pb, and corners with 6 Pb (Pb–S–Pb 177 to 178°).", "The relaxed crystal is itself among the listed phases, one from Alexandria.", "No moments survive from a start with parallel spins.", "The band gap is direct, at Γ."], "on_the_method": {"known_error": "On compounds with a large volume per atom in our tests, it missed measured formation enthalpies by 0.06 eV per atom and volumes by 1.7% on average. Its competing phases and elements may have used any of our builds. Put on one zero, their energies agreed within 0.13 meV per atom in nine of ten, but about one magnetic run in fifty ended in another state."}}, "run_times": {"relaxation_and_ground_state": ["The learned potential PET-MAD, first guess at the structure, which DFT may not use (8 atoms): 10 s on 4 vCPUs (AMD EPYC).", "r²SCAN+rVV10 single point, 2 runs (8 atoms): 6 s (32 k-points) and 13 s (54 k-points, spin-polarised) on 4 vCPUs (Intel Xeon).", "r²SCAN+rVV10 relaxation (8 atoms, 54 k-points, 6 steps): 16 s on 4 vCPUs (Intel Xeon).", "r²SCAN+rVV10 relaxation (8 atoms, 180 k-points, 3 steps): 16 s on 16 vCPUs (Intel Xeon).", "r²SCAN+rVV10 single point with band energies, 2 runs (8 atoms, 54 k-points): 9 s (bands at 13 k-points) and 15 s (bands at 72 k-points) on 4 vCPUs (Intel Xeon).", "r²SCAN+rVV10+SOC single point with band energies, 2 runs (8 atoms, 32 k-points): 7 s (bands at 8 k-points) and 14 s (with a search for the band edges over many further k-points) on 16 vCPUs (Intel Xeon).", "Together these used 14 vCPU-minutes."]}}